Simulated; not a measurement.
{"material": "Ti₂Cu₃ on Ge(001)", "family": "metallic compounds on silicon and germanium", "design": {"semiconductor": "Ge", "face": "(001)", "contact": "Ti2Cu3"}, "name": "Ti₂Cu₃ on Ge(001)", "semiconductor": "Ge", "semiconductor_face": "(001)", "contact": "Ti2Cu3", "contact_structure": "relaxed from COD 1525232", "contact_space_group": "P4/nmm", "spin": "none, so any magnetic order is left out", "terminating_element": null, "segregated_element": null, "method": "Periodic cells of alternating semiconductor and contact, each with two interfaces and its own orientation of the contact, which takes the strain. The learned potential PET-MAD chose each cell's endings and arrangement. Our DFT code then relaxed all but the semiconductor's middle in r²SCAN (PAW, 480 eV). A barrier joins r²SCAN's Fermi level to the bulk's HSE06 band edges through the electrostatic potential in that middle, with spin–orbit coupling in the valence edge. It and the interface energy are means of the cell's two interfaces. The interface energy is against the bulk semiconductor and the strained contact, whose strain energy is the learned potential's, at the chemical potentials given, and against the pure element for any added atoms. A relaxation has settled once its forces are under 0.12 eV/Å and the next step promises under 0.03 eV, or once they are under 0.35 eV/Å and two steps have gained under 0.03 eV.", "check_against_measurements": {"summary": "This method failed its comparison with measurements on such contacts. Against published barriers of 12 compound contacts on Si and Ge, half of them sputtered nitrides and most with one reading, it was 0.30 eV off (root mean square). The difference between two contacts was 0.36 eV off, which is worse than the 0.26 eV of predicting none, and had the right sign in only 7 of 18 pairs that differ by 0.2 eV or more. Three of the nitrides, including the worst miss, had an amorphous layer at the interface, which the calculation lacks, but it fails without them too. SiGe and interface energies are unchecked. So these values are this method's, and aren't known to be a real contact's.", "properties": {}}, "known_limit": "In the comparison with measurements, six of the seven contacts on Ge whose electron barriers were calculated under 0.35 eV measure 0.49 to 0.60 eV. So a low calculated electron barrier on Ge, or a high one for holes, is probably not a real contact's.", "notes": ["every interface is clean and at 0 K; the search lets the outer 3 to 4 Å of each crystal mix, which for a reactive metal can take up most or all of the contact, as that may be only 11 Å thick", "the search is short and can miss the lowest arrangement, and the barriers have no image lowering or band bending", "the k-mesh is shifted to leave out the zone's centre, so states at a band's very edge aren't sampled; a negative barrier means that the Fermi level lies in the band, and its size is rough", "VASP supplied the band edges' small steps from the k-mesh to the true extrema, and the spin–orbit shift"], "caution": "Some of these results are doubtful; see the notes after them.", "electron_barrier_eV": 0.46, "hole_barrier_eV": 0.19, "hse06_band_gap_eV": 0.65, "interface_energy_J_per_m2": -0.3, "values_are": "means over the cells", "cells_without_a_result": 0, "barrier_standard_error_eV": 0.1, "barrier_standard_error_is": "from the 0.14 eV by which such a contact's cells usually scatter", "chemical_potentials_against_the_elements_eV": {"Ge": 0.0, "Ti": -0.16, "Cu": -0.11}, "cells": [{"contact_face": "(001)", "contact_strains_percent": [1.6, 1.6], "area_angstrom2": 80.5, "formula": "Cu48Ge89Ti51", "electron_barrier_eV": 0.49, "hole_barrier_eV": 0.16, "interface_energy_J_per_m2": -0.33, "depth_of_the_deepest_atom_whose_bonding_differs_from_the_bulks_angstrom": 4.2, "k_mesh": [4, 4, 1], "largest_force_eV_per_angstrom": 0.092, "relaxation_settled": true, "thickest_mixed_layer_angstrom": 3.1, "contact_atoms": 99, "contact_atoms_over_3.6_angstrom_from_the_semiconductors": 57, "structure_from_the_learned_potential": {"lattice_angstrom": [[4.013, 8.027, 0.0], [-8.027, 4.013, 0.0], [-5.246, -0.896, 41.31]], "species": ["Cu", "Cu", "Cu", "Cu", "Cu", "Cu", "Cu", "Cu", "Ti", "Ti", "Ti", "Ti", "Ti", "Ti", "Ti", "Ti", "Ge", "Ge", "Ge", "Ge", "Ge", "Ti", "Ti", "Ti", "Ti", "Ti", "Ti", "Ti", "Ti", "Ge", "Ge", "Ge", "Ge", "Ti", "Ge", "Ge", "Ge", "Ge", "Ge", "Ge", "Ge", "Ge", "Ge", "Ge", "Ge", "Ge", "Ge", "Ge", "Ge", "Ge", "Ge", "Ge", "Ge", "Ge", "Ge", "Ge", "Ge", "Ge", "Ge", "Ge", "Ge", "Ge", "Ge", "Ge", "Ge", "Ge", "Ge", "Ge", "Ge", "Ge", "Ge", "Ge", "Ge", "Ge", "Ge", "Ge", "Ge", "Ge", "Ge", "Ge", "Ge", "Ge", "Ge", "Ge", "Ge", "Ge", "Ge", "Ge", "Ge", "Ge", "Ge", "Ge", "Ge", "Ge", "Ge", "Ge", "Ge", "Ge", "Ge", "Ge", "Ge", "Ge", "Ge", "Ge", "Ge", "Ge", "Ge", "Ti", "Ti", "Ti", "Ge", "Ge", "Ge", "Ge", "Ge", "Ti", "Ti", "Ti", "Ti", "Ti", "Ti", "Ti", "Ge", "Ge", "Ti", "Ti", "Ti", "Ti", "Ti", "Ti", "Ti", "Ti", "Cu", "Cu", "Cu", "Cu", "Cu", "Cu", "Cu", "Cu", "Cu", "Cu", "Cu", "Cu", "Cu", "Cu", "Cu", "Cu", "Ti", "Ti", "Ti", "Ti", "Ti", "Ti", "Ti", "Ti", "Cu", "Cu", "Cu", "Cu", "Cu", "Cu", "Cu", "Cu", "Cu", "Cu", "Cu", "Cu", "Cu", "Cu", "Cu", "Cu", "Ti", "Ti", "Ti", "Ti", "Ti", "Ti", "Ti", "Ti", "Cu", "Cu", "Cu", "Cu", "Cu", "Cu", "Cu", "Cu"], "cartesian_positions_angstrom": [[-3.831, 7.808, -16.925], [-3.232, 5.085, -16.906], [0.022, 5.647, -16.874], [-1.245, 8.968, -16.874], [2.819, 7.105, -16.86], [0.7, 2.861, -16.859], [-6.316, 4.059, -16.848], [-2.093, 1.7, -16.85], [-4.232, 2.998, -15.717], [2.134, 4.77, -15.667], [-1.333, 3.838, -15.508], [-3.189, 10.088, -15.497], [0.779, 7.879, -15.444], [-1.923, 6.785, -15.459], [-5.185, 5.943, -15.416], [-0.263, 0.82, -14.789], [0.834, 3.125, -14.294], [-2.564, 2.014, -14.05], [-3.721, 7.887, -14.007], [2.54, 6.592, -13.986], [-5.912, 3.8, -13.91], [0.004, 5.68, -13.883], [-1.172, 9.178, -13.874], [-3.284, 4.739, -13.629], [-5.814, 8.378, -12.422], [-0.693, 3.069, -12.32], [-3.485, 10.109, -12.244], [-1.907, 7.041, -12.246], [1.38, 8.0, -12.178], [0.031, 0.59, -12.021], [-3.2, 2.956, -11.588], [-4.11, 6.007, -11.401], [0.085, 5.634, -11.306], [-5.57, 3.87, -11.214], [-0.921, 9.212, -11.265], [-6.54, 6.428, -10.558], [2.479, 5.938, -10.172], [-1.429, 2.16, -9.932], [-2.012, 5.968, -9.811], [-2.711, 9.94, -9.687], [2.088, 8.02, -8.757], [-6.029, 4.141, -8.648], [2.021, 4.002, -8.615], [-2.044, 7.964, -8.378], [-2.028, 3.992, -8.386], [0.015, 0.036, -7.181], [0.092, 8.052, -7.186], [0.05, 4.08, -7.097], [-4.095, 3.986, -7.09], [-4.076, 7.935, -7.041], [0.007, 10.012, -5.686], [-4.029, 5.961, -5.638], [-4.022, 10.038, -5.719], [0.002, 2.032, -5.704], [0.022, 6.077, -5.689], [2.007, 6.02, -4.257], [-2.007, 2.007, -4.257], [-2.007, 6.02, -4.257], [-2.007, 10.033, -4.257], [-6.02, 6.02, -4.257], [2.007, 8.027, -2.838], [-2.007, 4.013, -2.838], [-2.007, 8.027, -2.838], [-6.02, 4.013, -2.838], [-6.02, 8.027, -2.838], [-4.013, 8.027, -1.419], [0.0, 0.0, -1.419], [0.0, 4.013, -1.419], [0.0, 8.027, -1.419], [-4.013, 4.013, -1.419], [-4.013, 10.033, 0.0], [0.0, 2.007, 0.0], [0.0, 6.02, 0.0], [0.0, 10.033, 0.0], [-4.013, 6.02, 0.0], [-2.007, 6.02, 1.419], [-2.007, 10.033, 1.419], [-6.02, 6.02, 1.419], [2.007, 6.02, 1.419], [-2.007, 2.007, 1.419], [-2.007, 8.027, 2.838], [-6.02, 4.013, 2.838], [-6.02, 8.027, 2.838], [2.007, 8.027, 2.838], [-2.007, 4.013, 2.838], [0.0, 4.013, 4.257], [0.0, 8.027, 4.257], [-4.013, 4.013, 4.257], [-4.013, 8.027, 4.257], [0.0, 0.0, 4.257], [-0.033, 6.043, 5.693], [-0.072, 10.058, 5.665], [-3.949, 6.034, 5.732], [-4.039, 9.998, 5.716], [-0.016, 1.981, 5.632], [-2.039, 1.971, 6.996], [-6.05, 6.061, 7.058], [1.944, 6.015, 7.145], [-2.033, 9.79, 7.201], [-1.939, 6.123, 7.272], [-6.19, 3.938, 8.353], [-1.566, 3.894, 8.434], [1.269, 3.989, 8.57], [1.458, 8.171, 8.559], [-4.179, 7.911, 9.04], [-1.053, 8.124, 8.979], [-3.902, 3.866, 9.477], [3.002, 6.421, 9.704], [-5.465, 5.83, 10.056], [-2.44, 6.101, 10.174], [-7.741, 4.54, 10.247], [-1.112, 3.173, 10.892], [-3.372, 8.967, 11.055], [0.604, 6.62, 10.915], [-0.234, 10.014, 11.036], [1.837, 4.298, 11.138], [1.982, 8.822, 11.813], [-1.292, 7.929, 12.102], [-2.478, 11.124, 12.142], [-3.408, 4.191, 12.182], [0.842, 2.041, 12.294], [-0.538, 4.994, 12.478], [-4.457, 6.686, 12.427], [2.846, 6.336, 12.564], [-0.318, 10.03, 13.739], [-3.393, 8.885, 13.84], [0.643, 7.007, 13.888], [1.703, 4.151, 13.993], [-2.409, 6.082, 13.99], [-1.397, 2.9, 13.873], [-5.383, 4.806, 14.064], [3.712, 8.218, 14.062], [-1.256, 8.13, 15.269], [-2.496, 10.825, 15.298], [1.504, 8.971, 15.329], [-0.488, 4.927, 15.321], [-3.219, 4.012, 15.314], [0.841, 2.154, 15.347], [2.817, 6.153, 15.383], [-4.555, 6.884, 15.407], [-2.393, 6.153, 16.579], [-1.286, 2.837, 16.553], [1.635, 4.215, 16.599], [-5.366, 4.771, 16.606], [-0.392, 10.171, 16.528], [0.648, 6.885, 16.544], [3.669, 8.226, 16.603], [-3.393, 8.808, 16.539], [-4.482, 6.93, 17.936], [-3.251, 4.013, 17.898], [-0.439, 4.989, 17.92], [0.782, 2.058, 17.925], [-2.48, 10.934, 17.9], [-1.305, 8.064, 17.887], [1.563, 9.01, 17.906], [2.724, 6.094, 17.926], [-2.416, 6.158, 19.267], [-1.243, 2.854, 19.26], [1.618, 4.19, 19.278], [-5.31, 4.763, 19.26], [-0.422, 10.174, 19.261], [0.666, 6.919, 19.27], [3.62, 8.209, 19.261], [-3.389, 8.827, 19.262], [-4.556, 6.903, 20.503], [-3.153, 4.003, 20.486], [-0.493, 5.013, 20.505], [0.881, 2.03, 20.495], [-2.56, 10.92, 20.492], [-1.265, 8.085, 20.485], [1.499, 9.037, 20.498], [2.764, 6.114, 20.497], [-2.422, 6.08, 21.857], [-1.219, 2.933, 21.843], [1.607, 4.092, 21.859], [-5.297, 4.835, 21.837], [-0.422, 10.098, 21.87], [0.653, 7.018, 21.875], [3.619, 8.138, 21.834], [-3.42, 8.909, 21.851], [-4.549, 6.922, 23.213], [-3.151, 3.965, 23.143], [-0.471, 5.078, 23.208], [0.926, 1.942, 23.182], [-2.57, 10.958, 23.192], [-1.366, 8.057, 23.178], [1.534, 9.126, 23.233], [2.735, 6.074, 23.126]]}, "structure_relaxed_in_r2scan": {"lattice_angstrom": [[4.013, 8.027, 0.0], [-8.027, 4.013, 0.0], [-5.247, -0.897, 41.325]], "species": ["Cu", "Cu", "Cu", "Cu", "Cu", "Cu", "Cu", "Cu", "Ti", "Ti", "Ti", "Ti", "Ti", "Ti", "Ti", "Ti", "Ge", "Ge", "Ge", "Ge", "Ge", "Ti", "Ti", "Ti", "Ti", "Ti", "Ti", "Ti", "Ti", "Ge", "Ge", "Ge", "Ge", "Ti", "Ge", "Ge", "Ge", "Ge", "Ge", "Ge", "Ge", "Ge", "Ge", "Ge", "Ge", "Ge", "Ge", "Ge", "Ge", "Ge", "Ge", "Ge", "Ge", "Ge", "Ge", "Ge", "Ge", "Ge", "Ge", "Ge", "Ge", "Ge", "Ge", "Ge", "Ge", "Ge", "Ge", "Ge", "Ge", "Ge", "Ge", "Ge", "Ge", "Ge", "Ge", "Ge", "Ge", "Ge", "Ge", "Ge", "Ge", "Ge", "Ge", "Ge", "Ge", "Ge", "Ge", "Ge", "Ge", "Ge", "Ge", "Ge", "Ge", "Ge", "Ge", "Ge", "Ge", "Ge", "Ge", "Ge", "Ge", "Ge", "Ge", "Ge", "Ge", "Ge", "Ge", "Ti", "Ti", "Ti", "Ge", "Ge", "Ge", "Ge", "Ge", "Ti", "Ti", "Ti", "Ti", "Ti", "Ti", "Ti", "Ge", "Ge", "Ti", "Ti", "Ti", "Ti", "Ti", "Ti", "Ti", "Ti", "Cu", "Cu", "Cu", "Cu", "Cu", "Cu", "Cu", "Cu", "Cu", "Cu", "Cu", "Cu", "Cu", "Cu", "Cu", "Cu", "Ti", "Ti", "Ti", "Ti", "Ti", "Ti", "Ti", "Ti", "Cu", "Cu", "Cu", "Cu", "Cu", "Cu", "Cu", "Cu", "Cu", "Cu", "Cu", "Cu", "Cu", "Cu", "Cu", "Cu", "Ti", "Ti", "Ti", "Ti", "Ti", "Ti", "Ti", "Ti", "Cu", "Cu", "Cu", "Cu", "Cu", "Cu", "Cu", "Cu"], "cartesian_positions_angstrom": [[-3.882, 7.811, -16.899], [-3.21, 5.056, -16.876], [0.009, 5.692, -16.829], [-1.231, 8.942, -16.833], [2.84, 7.097, -16.853], [0.741, 2.895, -16.841], [-6.267, 3.999, -16.867], [-2.093, 1.728, -16.86], [-4.204, 2.976, -15.686], [2.121, 4.818, -15.621], [-1.302, 3.826, -15.45], [-3.18, 10.078, -15.44], [0.818, 7.909, -15.396], [-1.946, 6.806, -15.44], [-5.175, 5.922, -15.403], [-0.24, 0.864, -14.911], [0.883, 3.12, -14.236], [-2.547, 2.027, -13.978], [-3.739, 7.888, -13.99], [2.552, 6.635, -13.92], [-5.893, 3.82, -13.874], [0.023, 5.714, -13.882], [-1.162, 9.178, -13.864], [-3.242, 4.728, -13.623], [-5.767, 8.432, -12.379], [-0.712, 3.081, -12.316], [-3.464, 10.138, -12.239], [-1.91, 6.998, -12.261], [1.45, 8.036, -12.064], [0.08, 0.638, -12.026], [-3.191, 3.028, -11.526], [-4.121, 6.026, -11.438], [0.073, 5.617, -11.319], [-5.564, 3.865, -11.172], [-0.907, 9.218, -11.288], [-6.509, 6.449, -10.608], [2.501, 5.948, -10.131], [-1.446, 2.148, -9.942], [-2.022, 5.967, -9.806], [-2.649, 9.922, -9.678], [2.056, 8.026, -8.736], [-6.026, 4.103, -8.602], [1.985, 3.996, -8.616], [-2.064, 7.933, -8.355], [-2.047, 3.982, -8.392], [-0.002, 0.022, -7.172], [0.069, 8.046, -7.163], [0.027, 4.063, -7.089], [-4.085, 3.994, -7.066], [-4.106, 7.938, -7.037], [0.005, 10.015, -5.677], [-4.03, 5.97, -5.629], [-4.027, 10.037, -5.711], [0.001, 2.019, -5.699], [0.018, 6.058, -5.684], [2.007, 6.02, -4.257], [-2.007, 2.007, -4.257], [-2.007, 6.02, -4.257], [-2.007, 10.033, -4.257], [-6.02, 6.02, -4.257], [2.007, 8.027, -2.838], [-2.007, 4.013, -2.838], [-2.007, 8.027, -2.838], [-6.02, 4.013, -2.838], [-6.02, 8.027, -2.838], [-4.013, 8.027, -1.419], [0.0, 0.0, -1.419], [0.0, 4.013, -1.419], [0.0, 8.027, -1.419], [-4.013, 4.013, -1.419], [-4.013, 10.033, 0.0], [0.0, 2.007, 0.0], [0.0, 6.02, 0.0], [0.0, 10.033, 0.0], [-4.013, 6.02, 0.0], [-2.007, 6.02, 1.419], [-2.007, 10.033, 1.419], [-6.02, 6.02, 1.419], [2.007, 6.02, 1.419], [-2.007, 2.007, 1.419], [-2.007, 8.027, 2.838], [-6.02, 4.013, 2.838], [-6.02, 8.027, 2.838], [2.007, 8.027, 2.838], [-2.007, 4.013, 2.838], [0.0, 4.013, 4.257], [0.0, 8.027, 4.257], [-4.013, 4.013, 4.257], [-4.013, 8.027, 4.257], [0.0, 0.0, 4.257], [0.006, 6.039, 5.69], [-0.047, 10.049, 5.65], [-3.939, 6.031, 5.729], [-4.023, 10.006, 5.699], [0.006, 1.984, 5.645], [-2.029, 1.935, 6.981], [-6.017, 6.09, 7.063], [1.978, 6.088, 7.13], [-2.012, 9.82, 7.151], [-1.91, 6.065, 7.232], [-6.175, 3.931, 8.347], [-1.684, 3.86, 8.416], [1.259, 4.041, 8.541], [1.381, 8.26, 8.653], [-4.172, 7.968, 9.015], [-1.148, 8.053, 8.808], [-3.939, 3.93, 9.531], [2.92, 6.387, 9.661], [-5.549, 5.878, 9.972], [-2.585, 6.236, 10.197], [-7.787, 4.509, 10.222], [-1.092, 3.174, 10.81], [-3.324, 9.05, 11.02], [0.574, 6.622, 10.919], [-0.234, 10.055, 11.064], [1.803, 4.329, 11.116], [1.951, 8.808, 11.735], [-1.292, 7.922, 12.094], [-2.469, 11.143, 12.194], [-3.404, 4.237, 12.201], [0.815, 2.001, 12.268], [-0.572, 4.977, 12.449], [-4.503, 6.694, 12.388], [2.803, 6.321, 12.549], [-0.322, 10.032, 13.782], [-3.4, 8.914, 13.838], [0.622, 7.012, 13.88], [1.703, 4.09, 13.941], [-2.439, 6.087, 13.99], [-1.426, 2.894, 13.86], [-5.389, 4.86, 14.062], [3.689, 8.199, 14.032], [-1.304, 8.11, 15.27], [-2.463, 10.855, 15.29], [1.525, 8.966, 15.335], [-0.455, 4.931, 15.289], [-3.259, 4.001, 15.311], [0.775, 2.136, 15.332], [2.76, 6.12, 15.364], [-4.514, 6.935, 15.415], [-2.377, 6.117, 16.584], [-1.304, 2.868, 16.55], [1.624, 4.179, 16.585], [-5.37, 4.811, 16.608], [-0.392, 10.145, 16.532], [0.615, 6.9, 16.544], [3.675, 8.188, 16.596], [-3.394, 8.856, 16.546], [-4.467, 6.944, 17.948], [-3.269, 4.007, 17.91], [-0.427, 4.982, 17.923], [0.766, 2.05, 17.92], [-2.466, 10.948, 17.912], [-1.323, 8.066, 17.896], [1.578, 9.01, 17.916], [2.702, 6.081, 17.918], [-2.406, 6.139, 19.289], [-1.25, 2.872, 19.283], [1.621, 4.164, 19.298], [-5.306, 4.79, 19.289], [-0.413, 10.158, 19.282], [0.649, 6.936, 19.28], [3.622, 8.181, 19.28], [-3.403, 8.862, 19.284], [-4.529, 6.916, 20.526], [-3.17, 4.004, 20.508], [-0.474, 5.013, 20.521], [0.861, 2.015, 20.502], [-2.536, 10.941, 20.512], [-1.288, 8.085, 20.504], [1.522, 9.033, 20.515], [2.735, 6.103, 20.509], [-2.407, 6.083, 21.887], [-1.226, 2.932, 21.869], [1.608, 4.061, 21.891], [-5.299, 4.854, 21.876], [-0.41, 10.099, 21.889], [0.636, 7.019, 21.884], [3.627, 8.127, 21.864], [-3.41, 8.924, 21.874], [-4.534, 6.923, 23.26], [-3.168, 3.976, 23.19], [-0.462, 5.052, 23.248], [0.897, 1.945, 23.223], [-2.544, 10.97, 23.242], [-1.336, 8.081, 23.245], [1.535, 9.097, 23.26], [2.713, 6.063, 23.157]]}}, {"contact_face": "(001)", "contact_strains_percent": [6.2, -6.7], "area_angstrom2": 96.6, "formula": "Cu60Ge99Ti64", "electron_barrier_eV": 0.43, "hole_barrier_eV": 0.23, "interface_energy_J_per_m2": -0.27, "rough_electron_barriers_at_the_semiconductors_upper_and_lower_faces_from_the_field_in_its_middle_eV": [0.35, 0.5], "depth_of_the_deepest_atom_whose_bonding_differs_from_the_bulks_angstrom": 4.4, "k_mesh": [4, 4, 1], "largest_force_eV_per_angstrom": 0.041, "relaxation_settled": true, "thickest_mixed_layer_angstrom": 4.2, "contact_atoms": 124, "contact_atoms_over_3.6_angstrom_from_the_semiconductors": 73, "structure_from_the_learned_potential": {"lattice_angstrom": [[4.013, 8.027, 0.0], [-8.027, 8.027, 0.0], [3.754, -3.077, 40.133]], "species": ["Cu", "Cu", "Cu", "Cu", "Cu", "Cu", "Cu", "Cu", "Cu", "Cu", "Ti", "Ti", "Ti", "Ti", "Ti", "Ti", "Ti", "Ti", "Ti", "Ti", "Ge", "Ge", "Ge", "Ti", "Ti", "Ti", "Ti", "Ti", "Ti", "Ti", "Ge", "Ti", "Ge", "Ge", "Ge", "Ge", "Ti", "Ti", "Ge", "Ti", "Ge", "Ge", "Ti", "Ge", "Ge", "Ge", "Ge", "Ge", "Ge", "Ge", "Ge", "Ge", "Ge", "Ge", "Ge", "Ge", "Ge", "Ge", "Ge", "Ge", "Ge", "Ge", "Ge", "Ge", "Ge", "Ge", "Ge", "Ge", "Ge", "Ge", "Ge", "Ge", "Ge", "Ge", "Ge", "Ge", "Ge", "Ge", "Ge", "Ge", "Ge", "Ge", "Ge", "Ge", "Ge", "Ge", "Ge", "Ge", "Ge", "Ge", "Ge", "Ge", "Ge", "Ge", "Ge", "Ge", "Ge", "Ge", "Ge", "Ge", "Ge", "Ge", "Ge", "Ge", "Ge", "Ge", "Ge", "Ge", "Ge", "Ge", "Ge", "Ge", "Ge", "Ge", "Ge", "Ge", "Ge", "Ge", "Ge", "Ti", "Ge", "Ge", "Ge", "Ge", "Ge", "Ge", "Ti", "Ge", "Ge", "Ti", "Ti", "Ti", "Ti", "Ge", "Ti", "Ti", "Ti", "Ti", "Ti", "Ti", "Ge", "Ge", "Ti", "Ge", "Ti", "Ti", "Ti", "Ti", "Ti", "Ti", "Ti", "Ti", "Ti", "Cu", "Cu", "Cu", "Cu", "Cu", "Cu", "Cu", "Cu", "Cu", "Cu", "Cu", "Cu", "Cu", "Cu", "Cu", "Cu", "Cu", "Cu", "Cu", "Cu", "Ti", "Ti", "Ti", "Ti", "Ti", "Ti", "Ti", "Ti", "Ti", "Ti", "Cu", "Cu", "Cu", "Cu", "Cu", "Cu", "Cu", "Cu", "Cu", "Cu", "Cu", "Cu", "Cu", "Cu", "Cu", "Cu", "Cu", "Cu", "Cu", "Cu", "Ti", "Ti", "Ti", "Ti", "Ti", "Ti", "Ti", "Ti", "Ti", "Ti", "Cu", "Cu", "Cu", "Cu", "Cu", "Cu", "Cu", "Cu", "Cu", "Cu"], "cartesian_positions_angstrom": [[-2.458, 8.096, -15.004], [-4.137, 14.361, -15.023], [-0.515, 12.12, -14.989], [-3.089, 11.632, -14.978], [1.208, 5.802, -14.988], [0.193, 8.607, -14.957], [-5.124, 7.672, -14.951], [-1.878, 4.576, -14.926], [-6.174, 10.409, -14.863], [-0.91, 1.848, -14.792], [-2.161, 13.649, -13.67], [-0.717, 6.618, -13.61], [2.299, 7.646, -13.592], [-5.163, 12.531, -13.578], [-3.53, 6.039, -13.577], [-1.44, 10.061, -13.542], [-4.15, 9.483, -13.461], [-7.086, 8.544, -13.355], [0.074, 3.736, -13.349], [-2.971, 2.964, -13.194], [-3.137, 11.602, -12.229], [0.456, 8.625, -12.173], [-2.543, 7.891, -12.139], [-1.056, 1.692, -11.772], [-3.918, 14.234, -11.712], [-5.15, 7.424, -11.727], [1.176, 5.89, -11.708], [-5.942, 10.62, -11.635], [-1.944, 5.115, -11.532], [-0.861, 12.595, -11.332], [0.042, 3.797, -10.723], [-1.453, 9.873, -10.665], [-7.296, 8.463, -10.587], [1.075, 10.82, -10.302], [-4.085, 9.395, -10.329], [-0.67, 7.049, -10.278], [-3.793, 12.025, -9.742], [1.618, 8.227, -9.572], [-2.078, 14.146, -9.566], [-3.208, 7.064, -9.535], [2.656, 5.934, -9.443], [-6.019, 11.371, -8.814], [-0.167, 2.082, -8.754], [-2.209, 4.637, -8.643], [-1.579, 11.577, -8.58], [-1.39, 8.626, -8.409], [-6.284, 8.153, -8.119], [3.251, 7.9, -7.337], [-0.065, 4.154, -7.198], [-3.881, 11.918, -7.169], [-3.964, 8.048, -7.181], [-3.901, 4.044, -6.956], [0.524, 8.074, -7.028], [-0.077, 1.985, -5.778], [0.029, 6.076, -5.684], [0.055, 10.028, -5.618], [-4.034, 6.096, -5.656], [-3.984, 9.994, -5.681], [-4.061, 14.025, -5.777], [-6.02, 6.02, -4.257], [-6.02, 10.033, -4.257], [2.007, 6.02, -4.257], [-2.007, 2.007, -4.257], [-2.007, 6.02, -4.257], [-2.007, 10.033, -4.257], [-6.02, 8.027, -2.838], [-6.02, 12.04, -2.838], [2.007, 8.027, -2.838], [-2.007, 4.013, -2.838], [-2.007, 8.027, -2.838], [-2.007, 12.04, -2.838], [-4.013, 4.013, -1.419], [-4.013, 8.027, -1.419], [-4.013, 12.04, -1.419], [-8.027, 8.027, -1.419], [0.0, 4.013, -1.419], [0.0, 8.027, -1.419], [-4.013, 6.02, 0.0], [-4.013, 10.033, 0.0], [-4.013, 14.047, 0.0], [0.0, 2.007, 0.0], [0.0, 6.02, 0.0], [0.0, 10.033, 0.0], [-2.007, 2.007, 1.419], [-2.007, 6.02, 1.419], [-2.007, 10.033, 1.419], [-6.02, 6.02, 1.419], [-6.02, 10.033, 1.419], [2.007, 6.02, 1.419], [-2.007, 4.013, 2.838], [-2.007, 8.027, 2.838], [-2.007, 12.04, 2.838], [-6.02, 8.027, 2.838], [-6.02, 12.04, 2.838], [2.007, 8.027, 2.838], [-8.027, 8.027, 4.257], [0.0, 4.013, 4.257], [0.0, 8.027, 4.257], [-4.013, 4.013, 4.257], [-4.013, 8.027, 4.257], [-4.013, 12.04, 4.257], [-0.052, 1.99, 5.734], [0.032, 6.024, 5.658], [0.035, 10.025, 5.689], [-3.976, 6.025, 5.645], [-4.057, 10.032, 5.727], [-4.058, 14.059, 5.676], [-6.01, 6.125, 6.982], [-1.96, 5.877, 7.053], [-1.98, 9.993, 7.087], [1.974, 6.06, 7.156], [1.968, 10.039, 7.22], [-6.085, 9.989, 7.201], [-1.728, 12.206, 8.384], [-2.098, 7.772, 8.54], [2.042, 4.06, 8.586], [1.823, 8.016, 8.688], [-1.742, 4.024, 8.643], [-6.117, 7.939, 8.665], [-2.392, 9.903, 9.797], [-3.754, 12.197, 9.736], [-3.867, 4.883, 9.898], [-4.165, 15.5, 10.033], [-0.228, 7.802, 10.233], [-4.14, 7.85, 10.244], [0.699, 4.708, 10.612], [-5.391, 10.394, 10.658], [0.027, 1.92, 10.645], [-0.09, 10.53, 10.955], [-1.814, 3.831, 11.262], [-4.922, 13.504, 11.654], [1.896, 8.917, 11.745], [-2.538, 11.443, 11.987], [-2.187, 14.064, 12.16], [-1.332, 8.895, 12.511], [-3.466, 5.91, 12.37], [-0.149, 6.254, 12.552], [-4.106, 8.825, 12.694], [-7.316, 8.219, 12.679], [0.509, 3.171, 12.8], [-4.835, 11.419, 13.219], [2.361, 7.095, 13.452], [0.608, 10.835, 13.486], [-1.192, 12.556, 13.97], [-3.704, 13.564, 14.364], [-1.422, 4.547, 14.341], [-0.961, 1.38, 14.515], [-2.675, 10.511, 14.61], [-2.329, 7.361, 14.459], [0.434, 8.394, 14.534], [1.474, 4.974, 14.617], [-5.195, 7.014, 14.534], [-6.095, 9.706, 14.666], [-3.53, 5.156, 15.757], [-7.258, 7.671, 15.876], [0.255, 3.151, 15.966], [-0.276, 6.465, 15.938], [1.555, 10.732, 15.974], [2.327, 7.091, 15.967], [-4.86, 11.53, 15.988], [-4.025, 8.84, 15.992], [-1.393, 9.077, 16.149], [-2.042, 12.822, 16.172], [-0.754, 1.131, 17.168], [1.35, 5.041, 17.203], [-1.411, 4.617, 17.14], [0.73, 8.607, 17.193], [-2.485, 7.133, 17.117], [-5.1, 6.827, 17.157], [-0.486, 11.208, 17.181], [-2.976, 10.725, 17.294], [-6.133, 9.582, 17.22], [-4.114, 13.604, 17.152], [0.258, 3.091, 18.582], [2.3, 7.076, 18.569], [-0.374, 6.507, 18.536], [1.609, 10.548, 18.601], [-1.344, 9.293, 18.645], [-4.11, 8.69, 18.584], [-3.453, 5.311, 18.51], [-2.141, 12.723, 18.662], [-5.057, 11.617, 18.576], [-7.111, 7.618, 18.526], [-0.713, 1.049, 19.955], [1.277, 5.063, 19.959], [-1.374, 4.628, 19.962], [0.704, 8.605, 19.985], [-2.451, 7.22, 19.958], [-5.088, 6.774, 19.97], [-0.441, 11.27, 19.994], [-3.058, 10.745, 19.993], [-6.143, 9.526, 19.958], [-4.154, 13.548, 19.983], [0.264, 3.057, 21.18], [2.284, 7.056, 21.182], [-0.343, 6.624, 21.169], [1.692, 10.619, 21.188], [-1.426, 9.243, 21.219], [-4.076, 8.747, 21.2], [-3.48, 5.279, 21.182], [-2.083, 12.792, 21.234], [-5.146, 11.525, 21.182], [-7.142, 7.499, 21.163], [-0.71, 1.012, 22.555], [1.254, 5.061, 22.555], [-1.414, 4.537, 22.578], [0.642, 8.513, 22.586], [-2.392, 7.346, 22.61], [-5.158, 6.705, 22.634], [-0.363, 11.378, 22.568], [-3.131, 10.683, 22.578], [-6.104, 9.585, 22.585], [-4.099, 13.62, 22.596], [0.255, 3.038, 23.94], [2.281, 7.036, 23.968], [-0.356, 6.589, 23.99], [1.691, 10.599, 23.889], [-1.412, 9.278, 23.934], [-4.089, 8.743, 24.028], [-3.479, 5.332, 24.043], [-2.065, 12.775, 23.94], [-5.144, 11.521, 23.926], [-7.158, 7.531, 24.042]]}, "structure_relaxed_in_r2scan": {"lattice_angstrom": [[4.013, 8.027, 0.0], [-8.027, 8.027, 0.0], [3.689, -2.995, 40.128]], "species": ["Cu", "Cu", "Cu", "Cu", "Cu", "Cu", "Cu", "Cu", "Cu", "Cu", "Ti", "Ti", "Ti", "Ti", "Ti", "Ti", "Ti", "Ti", "Ti", "Ti", "Ge", "Ge", "Ge", "Ti", "Ti", "Ti", "Ti", "Ti", "Ti", "Ti", "Ge", "Ti", "Ge", "Ge", "Ge", "Ge", "Ti", "Ti", "Ge", "Ti", "Ge", "Ge", "Ti", "Ge", "Ge", "Ge", "Ge", "Ge", "Ge", "Ge", "Ge", "Ge", "Ge", "Ge", "Ge", "Ge", "Ge", "Ge", "Ge", "Ge", "Ge", "Ge", "Ge", "Ge", "Ge", "Ge", "Ge", "Ge", "Ge", "Ge", "Ge", "Ge", "Ge", "Ge", "Ge", "Ge", "Ge", "Ge", "Ge", "Ge", "Ge", "Ge", "Ge", "Ge", "Ge", "Ge", "Ge", "Ge", "Ge", "Ge", "Ge", "Ge", "Ge", "Ge", "Ge", "Ge", "Ge", "Ge", "Ge", "Ge", "Ge", "Ge", "Ge", "Ge", "Ge", "Ge", "Ge", "Ge", "Ge", "Ge", "Ge", "Ge", "Ge", "Ge", "Ge", "Ge", "Ge", "Ge", "Ge", "Ti", "Ge", "Ge", "Ge", "Ge", "Ge", "Ge", "Ti", "Ge", "Ge", "Ti", "Ti", "Ti", "Ti", "Ge", "Ti", "Ti", "Ti", "Ti", "Ti", "Ti", "Ge", "Ge", "Ti", "Ge", "Ti", "Ti", "Ti", "Ti", "Ti", "Ti", "Ti", "Ti", "Ti", "Cu", "Cu", "Cu", "Cu", "Cu", "Cu", "Cu", "Cu", "Cu", "Cu", "Cu", "Cu", "Cu", "Cu", "Cu", "Cu", "Cu", "Cu", "Cu", "Cu", "Ti", "Ti", "Ti", "Ti", "Ti", "Ti", "Ti", "Ti", "Ti", "Ti", "Cu", "Cu", "Cu", "Cu", "Cu", "Cu", "Cu", "Cu", "Cu", "Cu", "Cu", "Cu", "Cu", "Cu", "Cu", "Cu", "Cu", "Cu", "Cu", "Cu", "Ti", "Ti", "Ti", "Ti", "Ti", "Ti", "Ti", "Ti", "Ti", "Ti", "Cu", "Cu", "Cu", "Cu", "Cu", "Cu", "Cu", "Cu", "Cu", "Cu"], "cartesian_positions_angstrom": [[-2.394, 8.048, -14.983], [-4.071, 14.335, -14.979], [-0.433, 12.053, -14.974], [-3.052, 11.522, -14.971], [1.232, 5.65, -14.978], [0.28, 8.625, -14.94], [-5.086, 7.567, -14.921], [-1.78, 4.561, -14.924], [-6.104, 10.363, -14.839], [-0.893, 1.727, -14.764], [-2.094, 13.522, -13.631], [-0.623, 6.582, -13.561], [2.289, 7.552, -13.564], [-5.091, 12.477, -13.548], [-3.44, 5.988, -13.559], [-1.384, 10.004, -13.505], [-4.087, 9.41, -13.448], [-7.037, 8.464, -13.365], [0.123, 3.671, -13.36], [-2.898, 2.929, -13.171], [-3.096, 11.531, -12.188], [0.499, 8.599, -12.115], [-2.46, 7.844, -12.102], [-1.014, 1.587, -11.757], [-3.867, 14.188, -11.727], [-5.073, 7.308, -11.758], [1.275, 5.832, -11.636], [-5.909, 10.556, -11.696], [-1.937, 5.079, -11.476], [-0.874, 12.561, -11.25], [0.041, 3.714, -10.755], [-1.444, 9.82, -10.629], [-7.152, 8.437, -10.647], [1.088, 10.736, -10.298], [-4.091, 9.335, -10.346], [-0.622, 6.957, -10.219], [-3.87, 11.989, -9.72], [1.512, 8.239, -9.403], [-2.061, 14.084, -9.531], [-3.161, 7.025, -9.536], [2.74, 6.021, -9.386], [-6.202, 11.607, -8.845], [-0.271, 1.983, -8.788], [-2.143, 4.519, -8.63], [-1.61, 11.563, -8.601], [-1.434, 8.575, -8.374], [-6.377, 8.09, -8.128], [3.202, 7.905, -7.29], [-0.066, 4.118, -7.157], [-3.902, 11.936, -7.169], [-4.056, 8.041, -7.204], [-3.92, 4.029, -6.988], [0.42, 8.061, -6.946], [-0.062, 1.987, -5.761], [0.018, 6.051, -5.648], [0.043, 10.055, -5.592], [-4.045, 6.081, -5.673], [-3.987, 9.989, -5.69], [-4.054, 14.024, -5.765], [-6.02, 6.02, -4.257], [-6.02, 10.033, -4.257], [2.007, 6.02, -4.257], [-2.007, 2.007, -4.257], [-2.007, 6.02, -4.257], [-2.007, 10.033, -4.257], [-6.02, 8.027, -2.838], [-6.02, 12.04, -2.838], [2.007, 8.027, -2.838], [-2.007, 4.013, -2.838], [-2.007, 8.027, -2.838], [-2.007, 12.04, -2.838], [-4.013, 4.013, -1.419], [-4.013, 8.027, -1.419], [-4.013, 12.04, -1.419], [-8.027, 8.027, -1.419], [0.0, 4.013, -1.419], [0.0, 8.027, -1.419], [-4.013, 6.02, 0.0], [-4.013, 10.033, 0.0], [-4.013, 14.047, 0.0], [0.0, 2.007, 0.0], [0.0, 6.02, 0.0], [0.0, 10.033, 0.0], [-2.007, 2.007, 1.419], [-2.007, 6.02, 1.419], [-2.007, 10.033, 1.419], [-6.02, 6.02, 1.419], [-6.02, 10.033, 1.419], [2.007, 6.02, 1.419], [-2.007, 4.013, 2.838], [-2.007, 8.027, 2.838], [-2.007, 12.04, 2.838], [-6.02, 8.027, 2.838], [-6.02, 12.04, 2.838], [2.007, 8.027, 2.838], [-8.027, 8.027, 4.257], [0.0, 4.013, 4.257], [0.0, 8.027, 4.257], [-4.013, 4.013, 4.257], [-4.013, 8.027, 4.257], [-4.013, 12.04, 4.257], [-0.055, 1.982, 5.701], [0.03, 6.025, 5.66], [0.048, 10.029, 5.673], [-3.974, 6.02, 5.633], [-4.045, 10.037, 5.731], [-4.062, 14.06, 5.67], [-6.007, 6.119, 6.956], [-1.967, 5.886, 7.059], [-1.947, 10.013, 7.073], [1.979, 6.048, 7.16], [1.982, 10.019, 7.194], [-6.1, 9.976, 7.163], [-1.72, 12.198, 8.363], [-2.109, 7.834, 8.505], [1.986, 4.019, 8.551], [1.785, 8.018, 8.69], [-1.7, 3.991, 8.616], [-6.154, 7.934, 8.628], [-2.462, 9.915, 9.798], [-3.77, 12.238, 9.728], [-3.845, 4.823, 9.88], [-4.169, 15.441, 9.989], [-0.268, 7.8, 10.244], [-4.254, 7.937, 10.274], [0.724, 4.742, 10.618], [-5.386, 10.452, 10.678], [0.036, 1.945, 10.619], [-0.098, 10.499, 10.913], [-1.807, 3.823, 11.247], [-4.925, 13.538, 11.646], [1.906, 8.904, 11.639], [-2.474, 11.442, 11.972], [-2.2, 14.032, 12.123], [-1.347, 8.937, 12.534], [-3.472, 5.971, 12.276], [-0.218, 6.275, 12.555], [-4.065, 8.88, 12.718], [-7.263, 8.228, 12.588], [0.503, 3.218, 12.792], [-4.803, 11.474, 13.203], [2.375, 7.135, 13.401], [0.63, 10.834, 13.466], [-1.16, 12.571, 13.956], [-3.708, 13.648, 14.359], [-1.464, 4.535, 14.308], [-0.943, 1.42, 14.431], [-2.697, 10.531, 14.589], [-2.338, 7.344, 14.424], [0.436, 8.402, 14.482], [1.482, 5.018, 14.574], [-5.208, 7.035, 14.482], [-6.051, 9.75, 14.609], [-3.554, 5.148, 15.79], [-7.234, 7.759, 15.857], [0.273, 3.182, 15.917], [-0.288, 6.456, 15.905], [1.538, 10.706, 15.941], [2.348, 7.138, 15.932], [-4.845, 11.618, 15.96], [-4.033, 8.816, 15.96], [-1.385, 9.082, 16.084], [-2.058, 12.785, 16.134], [-0.749, 1.187, 17.137], [1.373, 5.078, 17.17], [-1.424, 4.596, 17.114], [0.72, 8.604, 17.154], [-2.481, 7.135, 17.096], [-5.139, 6.804, 17.133], [-0.491, 11.19, 17.159], [-3.002, 10.692, 17.26], [-6.086, 9.666, 17.191], [-4.071, 13.69, 17.131], [0.273, 3.136, 18.558], [2.305, 7.118, 18.548], [-0.374, 6.497, 18.514], [1.59, 10.549, 18.575], [-1.353, 9.27, 18.603], [-4.122, 8.661, 18.569], [-3.466, 5.305, 18.495], [-2.141, 12.688, 18.63], [-5.027, 11.69, 18.557], [-7.099, 7.702, 18.512], [-0.712, 1.1, 19.935], [1.298, 5.102, 19.941], [-1.39, 4.618, 19.947], [0.685, 8.601, 19.973], [-2.455, 7.217, 19.949], [-5.135, 6.724, 19.953], [-0.457, 11.258, 19.98], [-3.094, 10.69, 19.972], [-6.105, 9.621, 19.944], [-4.107, 13.64, 19.959], [0.27, 3.1, 21.177], [2.294, 7.093, 21.181], [-0.358, 6.608, 21.16], [1.661, 10.615, 21.184], [-1.432, 9.244, 21.203], [-4.113, 8.69, 21.196], [-3.489, 5.273, 21.168], [-2.12, 12.729, 21.219], [-5.102, 11.618, 21.182], [-7.112, 7.598, 21.164], [-0.71, 1.057, 22.55], [1.258, 5.095, 22.559], [-1.427, 4.53, 22.578], [0.623, 8.5, 22.584], [-2.396, 7.341, 22.609], [-5.175, 6.667, 22.624], [-0.375, 11.374, 22.577], [-3.147, 10.649, 22.574], [-6.082, 9.66, 22.579], [-4.077, 13.69, 22.592], [0.253, 3.077, 23.938], [2.284, 7.069, 23.958], [-0.384, 6.573, 23.994], [1.656, 10.587, 23.91], [-1.407, 9.293, 23.941], [-4.127, 8.684, 24.011], [-3.479, 5.354, 24.039], [-2.108, 12.736, 23.95], [-5.106, 11.609, 23.945], [-7.118, 7.602, 24.018]]}}], "notes_on_the_results": {"notes": ["the chemical potentials given are in the middle of the range that the two crystals allow; the search could add or remove atoms at those, as if from a reservoir, and the interface energy includes what that gained; had the two crystals been their only source, with pure elements left over, the same cells would give about 0.0 J/m², or less if those elements reacted in turn", "in all of its cells the two crystals have mixed, so the interface isn't abrupt: the barrier there is that of the mixed layer found, and not of the contact's own crystal and face, and the interface energy includes the heat of that reaction, as far as this thin cell and short search let it go"]}, "run_times": ["structure search with the learned potential PET-MAD, 3 runs (188 to 223 atoms): 1,189 to 1,508 s each on 16 vCPUs (AMD EPYC).", "r²SCAN relaxation in our DFT code (188 atoms): 386 s on 16 vCPUs (AMD EPYC).", "r²SCAN single point in our DFT code (188 atoms): 924 s on 60 vCPUs (AMD EPYC).", "r²SCAN relaxation in our DFT code (223 atoms): 430 s on 60 vCPUs (AMD EPYC).", "r²SCAN single point in our DFT code (223 atoms): 370 s on 60 vCPUs (AMD EPYC)."]}